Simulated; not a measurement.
{"formula": "AgTe2Cl", "space_group": "P2_1/c", "property": "Bader charges", "method": {"name": "r²SCAN+rVV10, with Bader's analysis of the density", "program": "our DFT code", "known_error": "In our tests on over 100 crystals, our DFT code's and VASP's mean charges of an element differed by 0.01 e in the median, and by about 0.3 e at most, in perchlorates, where our DFT code's match a calculation with all the electrons."}, "notes": ["Sites are numbered by element in the order of the structure's list, and are given only where an element's atoms differ by 0.05 e or more.", "A Bader charge is not an oxidation state: in a salt it's usually smaller, and in an alloy it also counts how the atoms share the space.", "Our own script averages the atoms' charges, and gives any maximum of the density on a bond between two like atoms of a non-metal or metalloid to those atoms.", "The values leave out spin–orbit coupling.", "The remaining notes are on the crystal's structure and ground state.", "r²SCAN+rVV10 puts Cu's and Ag's filled d levels too high, so such a compound's gap is typically 0.6 to 1.1 eV too narrow, and can close."], "caution": "The crystal's structure or ground state is in some doubt; see the notes after the results.", "values": {"mean_charges_e": {"Ag": 0.35, "Te": 0.14, "Cl": -0.64}, "charges_of_unlike_sites_e": {"Te1": 0.22, "Te2": 0.07}, "mean_basin_volumes_Å3": {"Ag": 21.9, "Te": 33.1, "Cl": 28.6}}, "structure": {"cell": {"a": 8.649, "b": 4.799, "c": 12.859, "beta": 118.85}, "sites": [["Ag", "4e", 0.18, 0.1182, 0.2455], ["Te", "4e", 0.2736, -0.0189, 0.6309], ["Te", "4e", 0.442, 0.7186, 0.3604], ["Cl", "4e", 0.1047, 0.1484, 0.8963]], "relaxed_in": "r²SCAN+rVV10", "starting_structure": "a calculated one from the Open Quantum Materials Database"}, "ground_state": {"method": "r²SCAN+rVV10", "program": "our DFT code", "energy_above_hull_meV_per_atom": 0, "magnetic_order": "none"}, "notes_on_the_results": {"notes": ["The remaining notes are on the crystal's structure and ground state.", "Learned potentials relaxed some other structures of this formula and put them higher, and DFT didn't calculate them, so one may still be lower."]}, "run_times": {"this_property": ["Our DFT code, r²SCAN+rVV10 single point with Bader charges (16 atoms, 80 k-points): 28 s on 16 vCPUs (Intel Xeon)."]}}